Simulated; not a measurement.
{"formula": "Co2Al2Si", "space_group": "P-3m1", "property": "phonon-limited electrical resistivity", "method": {"name": "Harmonic phonons and their coupling to the electrons by linear response in r²SCAN, without spin–orbit coupling, and then the Boltzmann equation, whose result our own script scales to the converged plasma energy", "program": "dft", "known_error": "In our tests it gave 0.35 to 1.6 times the measured resistivities of 37 compounds, and typically 0.85 times."}, "notes": ["The mesh of phonons stands for a supercell 12 Å wide. The electrons' smearing of 0.4 eV, with which the phonons were calculated, can hide a weak charge-density wave. For the sums over the Fermi surface, the phonons and their coupling were interpolated onto a much denser mesh.", "The resistivity that is given without an axis is the inverse of the conductivity's mean over directions, the mean free path is a mean too, and the plasma energy a root mean square.", "The wire is a square one along the best of three directions at right angles, whose walls scatter every electron diffusely. Wires in other directions may differ: in our two tests on cubic metals, they gave up to 7% more in NiAl, and about twice as much in ReO₃.", "Spin fluctuations are left out, and if they are strong here they would add to the resistivity.", "In our tests on 20 superconductors, λ in r²SCAN was typically 1.5 times the value inferred from experiment.", "The remaining notes are on the crystal's structure and ground state.", "r²SCAN puts the magnetic metals Cr, Fe and Co too low in energy beside many of their compounds, so one that has been made can seem unstable, most of all where that element is among its competing phases."], "caution": "Some of these results are doubtful; see the notes after them.", "values": {"resistivity_300K_microohm_cm": 12, "resistivity_by_axis_300K_microohm_cm": {"a": 10, "c": 16}, "resistivity_rise_300K_percent_per_K": 0.4, "resistivity_77K_microohm_cm": 1.0, "resistivity_of_8nm_wire_along_best_of_three_axes_300K_microohm_cm": 20, "current_weighted_mean_free_path_300K_nm": 9.3, "drude_lifetime_300K_fs": 16, "electronic_thermal_conductivity_by_wiedemann_franz_300K_W_per_m_K": 62, "plasma_energy_eV": 5.0, "plasma_energy_by_axis_eV": {"a": 5.4, "c": 4.1}, "root_mean_square_fermi_speed_1e6_m_per_s": 0.46, "states_of_both_spins_at_fermi_level_per_eV_per_atom": 0.58, "electron_phonon_coupling_lambda": 0.24, "transport_electron_phonon_coupling": 0.28, "phonon_energy_below_which_half_of_the_transport_coupling_lies_meV": 27, "phonon_energy_below_which_half_of_the_resistivity_at_77K_lies_meV": 23}, "structure": {"cell": {"a": 3.86, "c": 4.907}, "sites": [["Co", "2d", "1/3", "2/3", 0.1381], ["Al", "2d", "1/3", "2/3", 0.6444], ["Si", "1a", 0, 0, 0]], "relaxed_in": "r²SCAN", "starting_structure": "a calculated one from the Alexandria database"}, "ground_state": {"method": "r²SCAN", "program": "dft", "energy_above_hull_meV_per_atom": 31, "magnetic_order": "none"}, "notes_on_the_results": {"notes": ["In μΩ cm, the resistivity is 1207 times the transport coupling, λ_tr, over the square of the plasma energy in eV, times 0.90 for how fully 300 K excites the phonons, and times 0.99 for the rest: the current favours the states that scatter least, and the bands change within kT of the Fermi level. The rise with temperature and the value at 77 K are by Ziman's formula, which at 77 K lay 10 to 80% above the full Boltzmann equation in our tests.", "The mean free path isn't scaled to the converged plasma energy, and its convergence with the mesh for the Fermi surface wasn't checked. With an eighth of the points on the mesh for the Fermi surface, the resistivity comes out within 1%, and the wire's differs by under 1%. The full mesh's density of states is within 3% of the converged one. The phonons' own mesh wasn't refined. At q = (0.5, 0, 0) and q = (0.5, 0, 0.5) in the reciprocal axes of the cell that is given, where a distortion would double the primitive cell, the phonons are merely interpolated, so an instability there could be missed."]}, "run_times": {"this_property": ["r²SCAN single point, 2 runs (5 atoms): 2 s (144 k-points) and 12 s (1,690 k-points) on 4 vCPUs.", "r²SCAN relaxation (5 atoms, 800 k-points, 3 steps): 4 s on 4 vCPUs (Intel Xeon 6975P-C).", "r²SCAN DFPT electron–phonon coupling with its ground state, Boltzmann resistivity and Eliashberg equations (5 atoms, 486 k-points, 18-point q-mesh, 18,000-point fine k- and q-mesh): 26 min on 16 vCPUs (Intel Xeon).", "Together these used 6.9 vCPU-hours."]}}